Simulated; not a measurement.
{"formula": "HfRhIn5", "space_group": "P4/mmm", "property": "optical response and colour of a metal", "method": {"name": "r²SCAN", "program": "dft", "known_error": "In our tests on 21 metals, its reflectance near 633 nm missed the measured one by 4 percentage points in the median, but by 19 to 28 in copper, TiN and AuAl₂, and in an earlier test by 38 in VN."}, "notes": ["The spectrum is that of independent particles, without local fields or spin–orbit coupling. The free electrons' damping isn't calculated, but taken as 0.1 eV. The transitions between bands are smeared by 0.1 eV, and their lifetimes, which would smooth peaks and dips, are left out.", "A reflectance is a flat surface's at normal incidence, and the colour is that of its mirror reflection in daylight. They and ε are means over polarisations. The film is free-standing and has that mean ε, and the sunlight is AM1.5G. The sphere is far smaller than the wavelength, and a value for a range is a mean over photon energy. The dip is the lowest clear local minimum from 390 to 750 nm, and its place is only rough.", "The lowest plasmon is taken as the first energy at which ε₁ rises through zero with an ε₂ under 2, or under 5 if that zero is sharp. The strongest peak of energy loss can lie far higher. Over 8 eV ε₁ often grazes zero, so the plasmon can be many eV wide, and another zero could have counted. Its energy hasn't been tested against measurement."], "structure": {"cell": {"a": 4.563, "c": 7.239}, "sites": [["Hf", "1a", 0, 0, 0], ["Rh", "1b", 0, 0, 0.5], ["In", "1c", 0.5, 0.5, 0], ["In", "4i", 0, 0.5, 0.2932]], "relaxed_in": "r²SCAN", "starting_structure": "a calculated one from the Alexandria database"}, "values": {"unscreened_plasma_energy_of_free_electrons_eV": 5.03, "least_unscreened_plasma_energy_over_polarisations_eV": 3.78, "polarisation_of_plasmon_and_onset": "across c", "lowest_plasmon_eV": 12.55, "interband_onset_eV": null, "reflectance_percent": {"450 nm": 53, "550 nm": 52, "633 nm": 54, "650 nm": 54}, "permittivity_at_633_nm": {"ε1": 1.9, "ε2": 21}, "dip_in_reflectance": {"wavelength_nm": 520, "reflectance_percent": 51}, "interband_ε2": {"0.5 eV": 41, "0.75 eV": 27, "1 eV": 22, "1.25 eV": 25, "1.5 eV": 24, "2 eV": 21, "3 eV": 17, "5 eV": 8.0}, "colour_CIELAB": {"L*": 78, "a*": 2, "b*": 0, "C*": 2}, "sunlight_absorbed_by_an_opaque_piece_percent": 41, "daylight_through_a_10_nm_film_percent": 22, "width_of_hyperbolic_range_eV": 0.0, "absorption_of_a_small_sphere_in_water_um2_per_um3": {"400 to 700 nm": 13, "700 to 1350 nm": 5.5}, "mean_interband_ε2_from_800_to_2500_nm": 26}, "ground_state": {"method": "r²SCAN", "program": "dft", "energy_above_hull_meV_per_atom": 51, "magnetic_order": "none"}, "notes_on_the_results": {"notes": ["The free electrons' plasma energy is 5.03 eV (5.6 across c and 3.8 along c). The plasmon is given for light polarised across c, where the crystal conducts best. That polarisation's ε₁ first rises through zero at 2.32 eV, but with an ε₂ of 15 that is too damped to count as a plasmon. The lowest zero that is sharp, or has little loss, is the plasmon at 12.55 eV.", "For light polarised across c, the ε₂ of the transitions between bands is already over 1 at 0.3 eV, the lowest energy that is looked at, so no onset is given. A clear window, in which it stays under 1 just above the plasmon, is looked for only where the plasmon lies under 5 eV.", "At 633 nm, by axis, ε is −0.87 + 19i across c and 7.5 + 26i along c.", "The absorption of a small sphere of it in water has no strong, clear peak between 0.5 and 5 eV, but rises to 66 μm² per μm³ by 5 eV. The sphere's plasmon needs ε₁ near −3.5 and a small ε₂.", "From 0.85 eV to 2.31 eV, ε₁ is negative for one polarisation and positive for another, and that is the widest of several such stretches. But to count as hyperbolic it has to be larger in size than ε₂ in both, and no such range is 0.05 eV wide. Within that stretch it comes nearest at 1.05 eV, where ε is −13 + 24i across c and 14 + 25i along c."]}, "run_times": {"this_property": ["r²SCAN single point with independent-particle optics (7 atoms, 384 k-points, 192-point k-mesh for the optics, 109 bands, k·p interpolation between the k-points): 52 s on 4 vCPUs (AMD EPYC)."]}}